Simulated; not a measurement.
{"formula": "Pu2N2F7", "space_group": "Cmmm", "property": "orbital make-up of the electronic states", "method": {"name": "r²SCAN+rVV10, with Löwdin's projections of the states", "program": "our DFT code", "known_error": "In our tests on 61 crystals, our DFT code and VASP agreed within 0.05 eV on a centre and 1 point on a share nine times in ten, but another choice of orbitals often changes a share by 10 to 60% of itself, and typically moves a centre by 0.1 eV, or by 0.3 for an early metal's d and 0.7 for a metal's p."}, "notes": ["Our DFT code projects the states on free atoms' orbitals, made orthogonal by Löwdin's method, and our own script averages over energy, so counts and shares are approximate.", "A shell's centre is the mean energy of the middle 80% of its filled states, over all its element's atoms, and its marks are the means around their 10% and 90% points. Its count includes its share of the bonds, so a formally empty shell has one too.", "What a shell has below the lowest energy that is counted, as in the 2s bands of N, O and F, is left out, so its count can be short.", "Energies are from the valence-band top, and states are counted down to −12 eV. A shell may have gaps between its marks, so its centre is a mean and needn't be a level. Weight in a distant band can pull a mark far out, and the centre too.", "In reality the 5f states of Pu are much changed by spin–orbit coupling and by correlation, which are left out, so their figures are only a rough guide.", "The shares of the highest filled and the lowest empty state are means over any states that are degenerate with them. Those within 0.3 eV can differ, since a flatter band nearby can outweigh that state.", "The rest of the states lies in shells that aren't named, such as most elements' outer s, or in no orbital, as between the atoms. Most metals' empty p shells aren't projected on, so their neighbours' counts and shares take in part of that weight.", "The d shell of Pu is wide enough to take in part of the neighbours' states, so its weight in the filled states can be too high.", "The remaining notes are on the crystal's structure and ground state.", "A partly filled 5f shell has several states in r²SCAN, and a calculation can end in one that is up to 0.1 eV per atom above the lowest, with another gap and another ranking of the magnetic orders.", "r²SCAN puts the filled 5f levels of plutonium too high and the empty ones too low, so the real gap may be much wider than r²SCAN's, as it was by 1.5 to 2 eV in our tests of three dioxides.", "r²SCAN+rVV10 can choose the wrong magnetic order, or give one to a crystal that really has none."], "caution": "The crystal's structure or ground state is in some doubt; see the notes after the results.", "values": {"filled_shells": {"Pu 6d": {"electrons_per_atom": 1.0, "centre_eV": -6.15, "lower_mark_eV": -6.8, "upper_mark_eV": -5.1}, "Pu 5f": {"electrons_per_atom": 4.9, "centre_eV": -1.68, "lower_mark_eV": -4.7, "upper_mark_eV": -0.6}, "N 2p": {"electrons_per_atom": 3.0, "centre_eV": -6.54, "lower_mark_eV": -8.2, "upper_mark_eV": -5.0}, "F 2p": {"electrons_per_atom": 5.5, "centre_eV": -5.3, "lower_mark_eV": -6.5, "upper_mark_eV": -4.4}}, "shares_within_0.3_eV_of_the_valence_band_top_percent": {"Pu 5f": 96, "F 2p": 3, "the rest": 1}, "shares_within_0.3_eV_of_the_conduction_band_bottom_percent": {"Pu 5f": 94, "F 2p": 4, "Pu 6d": 1, "the rest": 1}, "shares_of_the_highest_filled_state_percent": {"Pu 5f": 95, "F 2p": 4, "the rest": 1}, "shares_of_the_lowest_empty_state_percent": {"Pu 5f": 94, "F 2p": 4, "Pu 6d": 1, "the rest": 1}, "other_spins_edge_below_the_valence_band_top_eV": 4.09, "other_spins_edge_above_the_conduction_band_bottom_eV": 1.63, "top_and_bottom_have_opposite_spins": false}, "structure": {"cell": {"a": 7.461, "b": 8.353, "c": 6.227}, "sites": [["Pu", "4i", 0, 0.2767, 0], ["N", "4h", 0.0734, 0, 0.5], ["F", "2a", 0, 0, 0], ["F", "4l", 0, 0.5, 0.2075], ["F", "8m", 0.25, 0.25, 0.203]], "relaxed_in": "r²SCAN+rVV10", "starting_structure": "a calculated one from the Alexandria database"}, "ground_state": {"method": "r²SCAN+rVV10", "program": "our DFT code", "energy_above_hull_meV_per_atom": null, "magnetic_order": "ferromagnetic", "kind_of_order_is_decided_in_this_method": false}, "notes_on_the_results": {"notes": ["The remaining notes are on the crystal's structure and ground state.", "The ground state's moments on plutonium are the spins alone, without the orbital moments that spin–orbit coupling brings. The real moments on plutonium, and their order, may be quite different, or they may vanish.", "The magnetic order is undecided, since the lowest states are too close to rank with confidence.", "An order of the f orbitals strains the crystal by up to 2.0% and shifts atoms by up to 0.05 Å, which is averaged out in the structure that is given.", "The f electrons can settle in several states here, and a plain start needn't reach the lowest. So after a first relaxation and search of the magnetic orders, our DFT code searched for it, on coarse settings and with no symmetry imposed. The r²SCAN+rVV10 structure and order were then found again, starting from that search's orbitals, which may have less symmetry than the structure that is given. A lower state may still exist, as in a larger cell. The crystal isn't compared with competing phases, since their orbitals weren't searched in that way. The ground state wasn't run with spin–orbit coupling, since such a run can't be started from chosen orbitals here."]}, "run_times": {"this_property": ["Our DFT code, r²SCAN+rVV10 single point with density of states (22 atoms, 108 k-points, 500-point k-mesh for the density of states, spin-polarised): 13 min on 16 vCPUs (Intel Xeon)."]}}